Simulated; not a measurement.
{"formula": "Tl2SrNb2O7", "space_group": "C2/m", "property": "electric field gradients and quadrupole couplings", "method": {"name": "r²SCAN+rVV10", "program": "dft", "known_error": "In our tests on 74 crystals, 83 quadrupole couplings of various elements lay typically 10% from the measured ones, and within 25% four times in five, though small ones can be far off."}, "notes": ["The gradients are for atoms at rest. Vzz is the tensor's principal value of largest size. A coupling is the size of eQVzz/h, for the isotope's tabulated quadrupole moment Q (Stone, IAEA, INDC(NDS)-0833, 2021). A site's number counts its element's sites in the structure's order.", "Spin–orbit coupling is left out, which can move the gradients at and beside Tl. In our tests it moved some heavy elements' by next to nothing, and Bi's in Bi₂Se₃ by over half.", "We haven't compared a gradient at Tl with measurement, so the known error doesn't cover it.", "The remaining notes are on the crystal's structure and ground state.", "The gap in r²SCAN+rVV10 is typically 20 to 30% too narrow, by our tests."], "structure": {"cell": {"a": 5.648, "b": 5.617, "c": 11.442, "beta": 100.63}, "sites": [["Tl", "4i", 0.1884, 0, 0.3945], ["Sr", "2a", 0, 0, 0], ["Nb", "4i", 0.4152, 0, 0.8145], ["O", "2b", 0, 0.5, 0], ["O", "4i", 0.3798, 0, 0.6497], ["O", "8j", 0.1907, 0.2523, 0.8325]], "relaxed_in": "r²SCAN+rVV10", "starting_structure": "a calculated one from the Alexandria database"}, "values": {"sites": {"Tl": {"Vzz_1e21_V_per_m2": -10.7, "asymmetry": 0.6}, "Sr": {"Vzz_1e21_V_per_m2": 1.21, "asymmetry": 0.26, "isotope": "87Sr", "quadrupole_coupling_size_MHz": 8.94, "highest_NQR_line_MHz": 1.48}, "Nb": {"Vzz_1e21_V_per_m2": -8.23, "asymmetry": 0.15, "Vzz_axis": "along c (towards a neighbouring O)", "isotope": "93Nb", "quadrupole_coupling_size_MHz": 63.7, "highest_NQR_line_MHz": 10.6}, "O1": {"Vzz_1e21_V_per_m2": 1.7, "asymmetry": 0.2, "isotope": "17O", "quadrupole_coupling_size_MHz": 1.05, "highest_NQR_line_MHz": 0.314}, "O2": {"Vzz_1e21_V_per_m2": -3.31, "asymmetry": 0.08, "isotope": "17O", "quadrupole_coupling_size_MHz": 2.05, "highest_NQR_line_MHz": 0.614}, "O3": {"Vzz_1e21_V_per_m2": -2.11, "asymmetry": 0.65, "isotope": "17O", "quadrupole_coupling_size_MHz": 1.31, "highest_NQR_line_MHz": 0.366}}}, "ground_state": {"method": "r²SCAN+rVV10", "program": "dft", "energy_above_hull_meV_per_atom": 0, "magnetic_order": "none"}, "notes_on_the_results": {"notes": ["By Löwdin's projections, Nb's d orbitals hold 3.06 electrons, and dxy + dx²−y² − (dxz + dyz)/2 − dz² is −0.12, with z along the axis of Vzz. These counts move charge from anions to cations, so they compare only between sites with like neighbours, and to about 0.03 electron. A positive imbalance makes Vzz more positive, but uneven p orbitals, which aren't counted, often outweigh it."]}, "run_times": {"this_property": ["r²SCAN+rVV10 single point with electric field gradients (12 atoms, 256 k-points): 11 s on 16 vCPUs (Intel Xeon).", "r²SCAN+rVV10 single point (12 atoms, 256 k-points): 17 s on 16 vCPUs (Intel Xeon).", "Together these used 7.5 vCPU-minutes."]}}